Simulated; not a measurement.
{"fragment": "CH2", "formula": "CH2", "covered_by": "F*, 12 in the cell, or 11.9 a nm²", "face": "Rh(111)", "about": "Part of a network of reactions for the thermal atomic layer deposition of Rh on itself. The slab was cut from the crystal at rev-vdW-DF2's lattice (a = 3.811 Å), and is 6.6 Å thick, with its lowest 50% of atoms held. In rev-vdW-DF2's tests of this slab with Cl, CO and an adatom, a finer k-mesh than the energies' moved an energy of adsorption by up to 0.01 eV (0.6%), a wider cell (where the site was the same) by 0.04 eV (2.1%), and more held layers by 0.06 eV (3.0%), where the percentages are of those energies' mean size. The clean slab has no moment in rev-vdW-DF2, but r²SCAN+rVV10 has a magnetic state that is 3 meV an atom lower, which isn't used.", "method": "Plane-wave PAW DFT in our DFT code. rev-vdW-DF2 made the structures and vibrations, from starts that learned potentials proposed, and r²SCAN+rVV10, optB88-vdW and RPBE are single points on those structures. optB88-vdW is close kin to rev-vdW-DF2, so their agreement shows little. RPBE has no dispersion, so it binds large fragments too weakly, to the slab and to each other. A star marks what is adsorbed. Energies are electronic, with no zero-point energy unless they say so. PET-MAD ran with D3 dispersion. The slab is Rh64, with its lowest 32 atoms held, in a cell of 1.01 nm² by 22.5 Å, with a dipole correction. Its k-mesh is 2×2 shifted for structures and 3×3 shifted for energies, which are extrapolated from a Gaussian smearing of 0.2 eV. Each energy had a search for lower electronic states. rev-vdW-DF2's also tested for a magnet, and the other methods have spin only where it found one. In a bond or a structure the slab's atoms are marked (s) and the layer's (l), and z is from the slab's highest atom under the layer alone. Atoms count as bonded within 1.22 times the sum of their covalent radii plus 0.1 Å, and hollows of different stacking aren't told apart. Wavenumbers are with the slab held still, so by the reduced mass the stretch of a bond to one of its atoms is too low, by up to about half where that atom is much the lighter. The layer is held still too, so the stretch of a heavy atom's bond to one of its light atoms can be several times too low. The layer's copies are spectators, and whatever the equation names is added to them. Every structure has that same count, which stay whole on the slab but are arranged anew, and its energy is taken against the layer alone, as its own search arranged it, which needn't be the lowest way. What is added can squeeze the spectators into the rest of a small cell, which can cost more than on a wide face at this coverage. Only a metal atom that is added, bare or in a complex, may bond to spectators, and not if one of its ligands is their like. Any other bond to one counts as another species, and so as another step. Whether such a layer would form, or last at a process's temperature, isn't tested here.", "the_layer_alone_in_rev-vdW-DF2": {"copies_by_their_bonds": {"F to 2 Rh": 6, "F to 1 Rh": 4, "F to 3 Rh": 2}}, "known_errors": ["Against 9 binding energies of H, O and small molecules on Ru, Rh and Ir, derived from measurements, the mean absolute error was 0.33 eV (29% of the mean size) in rev-vdW-DF2, 0.49 (43%) in r²SCAN+rVV10, 0.33 (29%) in optB88-vdW and 0.29 (25%) in RPBE. In rev-vdW-DF2, all of them were too strong. RPBE's error is mostly that of NH₃ and two alkanes, which it binds too weakly or not at all. In rev-vdW-DF2, 7 differences between them of over 0.2 eV (0.61 on average) were 25% off, and 100% had the right sign. So rev-vdW-DF2 missed our pass mark (0.2 eV and 25%, with differences under 50% off and 85% right in sign). Trends between faces are barely tested. No measured case had a halogen, a precursor or a large ligand, or was on Mo or a compound.", "That check is of clean faces. Among spectators only two values were checked, water's binding among O on Ru and CO's barrier to burning among O on Rh (with 0.44 of a layer, against the measured 0.5), and the mean absolute error was 0.18 eV (20% of the mean size) in rev-vdW-DF2, 0.33 (37%) in r²SCAN+rVV10, 0.18 (21%) in optB88-vdW and 0.27 (30%) in RPBE. These are too few for a pass.", "A lower arrangement may exist. A fragment that is no step's reactant has seldom had such a start.", "Of 161 random states and tops on covered faces, a search twice as long from another seed found one lower by over 0.1 eV for 29 (18%), by 1.12 eV at most, and only a higher one for 25. It found one for 1 of the 2 that had none.", "In 14 random cases with no spin in the narrower cells, VASP's r²SCAN+rVV10 gave the saddles' heights over their two ends within 0.008 eV of this program's on average (1.0% of their mean size), and 0.04 eV at worst."], "search": "The learned potential PET-MAD relaxed 72 starts, and then 32 changes to the lowest. Some were set aside, as it bonded to a spectator (16 starts); a spectator rose out of contact with the slab (12 starts). Another learned potential relaxed the lowest again. DFT relaxed 5 of the proposed structures.", "reaction": "CH4(g) → CH2* + H2(g)", "its_energy_eV": {"covered": {"rev-vdW-DF2": 1.04, "r²SCAN+rVV10": 1.15, "optB88-vdW": 1.08, "RPBE": 1.71, "range": "0.67 eV, 54% of their mean size (0.11 eV without RPBE)", "signs": "agree"}, "clean": {"rev-vdW-DF2": 0.66, "r²SCAN+rVV10": 0.62, "optB88-vdW": 0.75, "RPBE": 1.19}}, "rise_from_the_clean_face_eV": {"rev-vdW-DF2": 0.38, "r²SCAN+rVV10": 0.54, "optB88-vdW": 0.33, "RPBE": 0.52, "range": "0.21 eV, 47% of their mean size (0.21 eV without RPBE)", "signs": "agree"}, "in_rev-vdW-DF2": {"bonded": "C to 3 Rh", "bonded_on_the_clean_face": "C to 3 Rh; H to 1 Rh", "bonds_to_the_slab_Å": {"C1–Rh(s)": [2.02, 2.02, 2.51]}, "own_bonds_Å": {"C1–H2": 1.11, "C1–H3": 1.1}, "bader_charge_e": 0.07, "bader_charges_e": {"C1": -0.25, "H2": 0.13, "H3": 0.18}, "work_function_eV": {"the_layer_alone": 8.14, "with_it": 7.94}, "wavenumbers_cm-1": "255 394 506 544 682 897 1324 2875 2974", "to_the_nearest_spectators_Å": ["H3–F(l) 2.00", "H2–F(l) 2.37", "C1–F(l) 2.84"], "structure_Å": "C1 0.00 0.00 1.56; H2 -0.86 -0.48 2.07; H3 0.73 0.41 2.28; Rh(s) -1.63 -0.94 -0.11; Rh(s) -0.28 1.35 0.09; Rh(s) 1.03 -0.92 0.09; F(l) 2.42 1.42 1.86; F(l) -2.84 -1.64 1.51; F(l) -0.34 2.82 1.55"}, "run_times": ["a search for a fragment's layers with the learned potential PET-MAD (88 atoms): 1,709 s on 16 vCPUs (AMD EPYC).", "anneals by molecular dynamics, and relaxations with a learned potential, and not DFT (76 atoms): 104 s on one shared H100.", "relaxations with a learned potential, and not DFT, 2 runs (76 to 79 atoms): 1 to 2 s each on one shared H100.", "rev-vdW-DF2 relaxation of a slab in our DFT code, 9 runs (76 to 79 atoms): 58 to 291 s each on 16 vCPUs (AMD EPYC, Intel Xeon).", "rev-vdW-DF2 single point on a slab in our DFT code, with a search for lower electronic states, 3 runs (76 to 79 atoms): 21 to 627 s each on 16 vCPUs (AMD EPYC, Intel Xeon).", "a search for a fragment's poses with the learned potential PET-MAD (67 atoms): 74 s on 16 vCPUs (AMD EPYC).", "a search for a fragment's poses among spectators with the learned potential PET-MAD (79 atoms): 274 s on 16 vCPUs (Intel Xeon).", "r²SCAN+rVV10 single point on a slab in our DFT code, with a search for lower electronic states, 2 runs (76 to 79 atoms): 120 to 232 s each on 16 vCPUs (AMD EPYC, Intel Xeon).", "optB88-vdW single point on a slab in our DFT code, with a search for lower electronic states, 2 runs (76 to 79 atoms): 36 to 64 s each on 16 vCPUs (AMD EPYC).", "RPBE single point on a slab in our DFT code, with a search for lower electronic states, 2 runs (76 to 79 atoms): 35 to 177 s each on 16 vCPUs (AMD EPYC, Intel Xeon).", "rev-vdW-DF2 force constants of an adsorbate by finite differences in our DFT code (79 atoms): 294 s on 16 vCPUs (AMD EPYC)."]}